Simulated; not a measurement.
{"formula": "Sr3AuSn3", "space_group": "C2/m", "property": "electric field gradients and quadrupole couplings", "method": {"name": "r²SCAN", "program": "dft", "known_error": "These runs use's own PAW data, which differ from the ground state's."}, "notes": ["The gradients are for atoms at rest. Vzz is the tensor's principal value of largest size. A coupling is the size of eQVzz/h, for the isotope's tabulated quadrupole moment Q (Stone, IAEA, INDC(NDS)-0833, 2021). A site's number counts its element's sites in the structure's order.", "Spin–orbit coupling is left out, which can move the gradients at and beside Au and Sn. In our tests it moved some heavy elements' by next to nothing, and Bi's in Bi₂Se₃ by over half."], "caution": "Some of these results are doubtful; see the notes after them.", "values": {"sites": {"Sr1": {"Vzz_1e21_V_per_m2": 1.48, "asymmetry": 0.24, "isotope": "87Sr", "quadrupole_coupling_size_MHz": 10.9, "highest_NQR_line_MHz": 1.82}, "Sr2": {"Vzz_1e21_V_per_m2": -1.28, "asymmetry": 0.64, "isotope": "87Sr", "quadrupole_coupling_size_MHz": 9.48, "highest_NQR_line_MHz": 1.53}, "Sr3": {"Vzz_1e21_V_per_m2": -1.43, "asymmetry": 0.54, "isotope": "87Sr", "quadrupole_coupling_size_MHz": 10.6, "highest_NQR_line_MHz": 1.72}, "Au": {"Vzz_1e21_V_per_m2": 20.7, "asymmetry": 0.19, "Vzz_axis": "at 90° to its shortest bond (to Sn)", "isotope": "197Au", "quadrupole_coupling_size_MHz": 274, "highest_NQR_line_MHz": 138}, "Sn1": {"Vzz_1e21_V_per_m2": 14.0, "asymmetry": 0.23}, "Sn2": {"Vzz_1e21_V_per_m2": 15.1, "asymmetry": 1.0}, "Sn3": {"Vzz_1e21_V_per_m2": 17.9, "asymmetry": 0.55}}}, "structure": {"cell": {"a": 11.806, "b": 4.917, "c": 16.062, "beta": 110.65}, "sites": [["Sr", "4i", 0.0453, 0, 0.3858], ["Sr", "4i", 0.0975, 0, 0.9203], ["Sr", "4i", 0.2477, 0, 0.2343], ["Au", "4i", 0.2437, 0, 0.611], ["Sn", "4i", 0.3652, 0, 0.4614], ["Sn", "4i", 0.3867, 0, 0.9232], ["Sn", "4i", 0.4591, 0, 0.7655]], "relaxed_in": "r²SCAN", "starting_structure": "a calculated one from the Alexandria database"}, "ground_state": {"method": "r²SCAN", "program": "dft", "energy_above_hull_meV_per_atom": 12, "magnetic_order": "none"}, "notes_on_the_results": {"notes": ["By Löwdin's projections in the DFT code, Au's d orbitals hold 9.65 electrons, and dxy + dx²−y² − (dxz + dyz)/2 − dz² is −0.03, with z along the axis of Vzz. These counts move charge from anions to cations, so they compare only between sites with like neighbours, and to about 0.03 electron. A positive imbalance makes Vzz more positive, but uneven p orbitals, which aren't counted, often outweigh it.", "The gradient at Au is less sure than the known error says. Those of linear gold(I) were 11 to 38% too small, and those of square-planar gold(III) up to 1.9 mm/s off, most of all where the measured one is near zero.", "At Sr1, Sr2, Sr3, Sn1, Sn2 and Sn3, a coarser mesh of k-points may change the gradient by up to a quarter, or by 0.04 × 10²¹ V/m² where it is small.", "Where the asymmetry is near 1, Vzz's sign and axis say little."]}, "run_times": {"this_property": ["r²SCAN single point with electric field gradients (14 atoms, 432 k-points): 34 s on 16 vCPUs (Intel Xeon).", "r²SCAN single point with electric field gradients on a coarser k-mesh as a check (14 atoms, 225 k-points): 3.0 min on 4 vCPUs (Intel Xeon).", "r²SCAN single point (14 atoms, 225 k-points): 28 s on 16 vCPUs (AMD EPYC).", "Together these used 29 vCPU-minutes."]}}